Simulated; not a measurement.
{"formula": "BaSmCuSe2S", "space_group": "Cmcm", "property": "refractive index and optical absorption", "method": {"name": "r²SCAN+rVV10 by independent particles, moved to HSE06's gap, without excitons, local fields, phonons or spin–orbit coupling", "program": "our DFT code", "known_error": "We have no test with 4f electrons held in the core, and in our tests on 54 other crystals with direct gaps over 1.2 eV, it missed the refractive index measured below the gap by 3% on average."}, "notes": ["The 4f electrons of Sm are held in the core, so every transition from or to them is missing, and the real crystal can absorb light below these onsets.", "The onsets share the error of HSE06's gap. In our tests on 80 compounds of Cu or Ag, HSE06 missed the measured gap by 0.35 eV on average, and was usually too narrow.", "Coordinates of k are in the reciprocal axes of the conventional cell.", "The remaining notes are on the crystal's structure and ground state.", "Sm is calculated as trivalent, with its 4f electrons held in the core, so their moment and levels are left out. Its PAW file is pslibrary's, regenerated with an added f projector that was set by agreement with VASP.", "Sm's empty 4f level may really lie below the conduction band, and narrow the gap.", "r²SCAN+rVV10 puts Cu's and Ag's filled d levels too high, so such a compound's gap is typically 0.6 to 1.1 eV too narrow, and can close."], "structure": {"cell": {"a": 4.133, "b": 13.807, "c": 10.5}, "sites": [["Ba", "4c", 0, 0.2645, 0.25], ["Sm", "4a", 0, 0, 0], ["Cu", "4c", 0, 0.53, 0.25], ["Se", "8f", 0, 0.3606, 0.5647], ["S", "4c", 0, 0.9375, 0.25]], "relaxed_in": "r²SCAN+rVV10", "starting_structure": "a calculated one from the Open Quantum Materials Database"}, "values": {"refractive_index_at_long_wavelengths": 2.55, "electronic_permittivity": 6.49, "refractive_index_at_589_nm": 2.75, "refractive_index_at_589_nm_by_polarisation": {"along a": 2.79, "along b": 2.7, "along c": 2.75}, "birefringence_at_long_wavelengths": 0.075, "birefringence_at_589_nm": 0.087, "abbe_number": null, "onset_of_direct_absorption_at_1_per_μm_eV": 2.47, "onset_above_band_gap_eV": 0.72, "onset_of_direct_absorption_at_10_per_μm_eV": 3.5, "direct_absorption_at_589_nm_per_μm": 0, "efficiency_of_an_ideal_solar_cell_0.5_μm_thick_by_direct_absorption_percent": 9.1}, "ground_state": {"method": "r²SCAN+rVV10", "program": "our DFT code", "energy_above_hull_meV_per_atom": 0, "magnetic_order_without_4f_moments": "none"}, "notes_on_the_results": {"notes": ["Every transition is moved up by 0.70 eV, which makes the least direct gap 2.15 eV, as in HSE06. The band gap in HSE06 is 1.75 eV, and without phonons nothing is absorbed between the two.", "The transition across r²SCAN+rVV10's least direct gap, at the zone-boundary point k = (0, 1, 0), is forbidden or nearly so: its Kane energy 2|p|²/m is under 0.01 eV. The first transition at that point whose mean Kane energy is 1 eV or more lies 1.35 eV higher.", "Direct absorption that is under 1 per μm, but can still matter in a thick piece, begins at the least direct gap of 2.15 eV.", "Some polarisation reaches 1 per μm at 2.44 eV, and at 2.84 eV all of them do, a spread of 0.40 eV. By axis, it is first reached at 2.49 eV along a, 2.44 eV along b and 2.84 eV along c.", "Up to 9 eV, the mean ε₂, smoothed by 0.1 eV, has peaks of 10 at 4.4 eV, 8.5 at 6.4 eV and 8.2 at 7.5 eV.", "The mean index rises by 0.2011 from 656 to 486 nm, for an Abbe number of 8.7, which doesn't count, since the crystal absorbs at or near those wavelengths.", "Sunlight (AM1.5G) offers 21.1 mA/cm² above the band gap of 1.75 eV, of which a film 500 nm thick on a mirror, with no reflection at its front, absorbs 7.0 by direct transitions. With only the radiative loss of a perfect absorber with that gap, a film's efficiency would be 9.1%. With so indirect a gap a real film also absorbs with a phonon's help, as silicon does, and could be far more efficient."]}, "run_times": {"this_property": ["Our DFT code, HSE06 single point with band energies (12 atoms, 81 k-points, bands at 5 k-points): 8.7 min on 16 vCPUs (Intel Xeon).", "Our DFT code, r²SCAN+rVV10 single point with independent-particle optics (12 atoms, 81 k-points, 153 bands, k·p interpolation between the k-points): 1.9 min on 4 vCPUs (Intel Xeon).", "Our DFT code, r²SCAN+rVV10 single point with independent-particle optics (12 atoms, 81 k-points, 1 k-point for the optics, 39 empty bands): 50 s on 4 vCPUs (Intel Xeon).", "Together these used 2.5 vCPU-hours."]}}